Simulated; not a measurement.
{"formula": "CoPa2MoO8", "space_group": "I-4", "property": "refractive index and optical absorption", "method": {"name": "r²SCAN+U by independent particles, moved to HSE06's gap, without excitons, local fields, phonons or spin–orbit coupling", "program": "dft", "known_error": "We have no test on magnets, and in our tests on 54 other crystals with direct gaps over 1.2 eV, it missed the refractive index measured below the gap by 3% on average."}, "notes": ["In a magnet one shift for all transitions is crude, and those within an ion's own shell, which colour many such crystals, are missing. With Pa, spin–orbit coupling could lower the edge by anything from almost nothing to about 1.2 eV, and no value from this spectrum is corrected for that. If p, d or f levels of Pa form a band edge, spin–orbit coupling mixes them, which can brighten a weak or forbidden transition, though not one that parity forbids. r²SCAN+U misplaces the f levels of Pa, so the transitions from or to them are unreliable.", "Spin–orbit coupling, which is left out, may change the gap and this spectrum.", "The onsets share the error of HSE06's gap. In our tests on 44 magnetic insulators of 3d metals, HSE06 missed the measured gap, mostly an edge of absorption, by 0.7 eV on average, and was usually too wide.", "Coordinates of k are in the reciprocal axes of the conventional cell.", "The remaining notes are on the crystal's structure and ground state.", "Few compounds of Pa have been made, so a missing competing phase is likelier than usual.", "The gap in r²SCAN+U may be too narrow, but a U on Mo or W can also open a gap in a crystal that is really a metal.", "r²SCAN+U can choose the wrong magnetic order, or give one to a crystal that really has none."], "caution": "Some of these results are doubtful; see the notes after them.", "structure": {"cell": {"a": 5.184, "c": 10.723}, "sites": [["Co", "2a", 0, 0, 0], ["Pa", "2b", 0, 0, 0.5], ["Pa", "2c", 0, 0.5, 0.25], ["Mo", "2d", 0, 0.5, 0.75], ["O", "8g", 0.2012, 0.248, 0.6507], ["O", "8g", 0.2114, 0.7414, 0.1045]], "relaxed_in": "r²SCAN+U (U = 2.3 eV on Co and 2.7 eV on Mo)", "starting_structure": "a calculated one from the Alexandria database"}, "values": {"refractive_index_at_long_wavelengths": 2.39, "electronic_permittivity": 5.71, "refractive_index_at_589_nm": 2.51, "refractive_index_at_589_nm_by_polarisation": {"across c": 2.5, "along c": 2.53}, "birefringence_at_long_wavelengths": 0.019, "birefringence_at_589_nm": 0.025, "abbe_number": 14, "onset_of_direct_absorption_at_1_per_μm_eV": 3.02, "onset_above_band_gap_eV": 0.26, "onset_of_direct_absorption_at_10_per_μm_eV": 3.46, "direct_absorption_at_589_nm_per_μm": 0, "efficiency_of_an_ideal_solar_cell_0.5_μm_thick_by_direct_absorption_percent": 4.0}, "ground_state": {"method": "r²SCAN+U", "program": "dft", "energy_above_hull_meV_per_atom": 15, "magnetic_order": "ferrimagnetic"}, "notes_on_the_results": {"notes": ["Every transition is moved up by 0.52 eV, which makes the least direct gap 3.00 eV, as in HSE06. The band gap in HSE06 is 2.77 eV, and without a phonon or the flip of a spin nothing is absorbed between the two.", "The transition across r²SCAN+U's least direct gap, at a point near k = (0.47, 0.14, 0), is weak: its Kane energy 2|p|²/m is 0.02 eV, as a mean over polarisations (0.01 across c and 0.04 along c). No transition at that point up to 3.0 eV higher has a mean Kane energy of 1 eV.", "Up to 10 eV, the mean ε₂, smoothed by 0.1 eV, has peaks of 5.8 at 4.9 eV and 5.6 at 6.7 eV.", "Sunlight (AM1.5G) offers 3.4 mA/cm² above the band gap of 2.77 eV, of which a film 500 nm thick on a mirror, with no reflection at its front, absorbs 1.8 by direct transitions. With only the radiative loss of a perfect absorber with that gap, a film's efficiency would be 4.0%.", "HSE06 can hold up moments and open a false gap in a compound of a 4d or 5d metal that is really a metal, as many ruthenates and molybdates are."]}, "run_times": {"this_property": ["HSE06 single point with band energies, 2 runs (12 atoms, 4×4×4 k-mesh, bands at 5 k-points, spin-polarised): 95 s to 1.8 min each on 16 vCPUs (AMD EPYC).", "PBEsol+U single point, 2 runs (12 atoms, 16 k-points, spin-polarised): 5 to 6 s each on 4 vCPUs (AMD EPYC).", "PBEsol+U search for the lowest filling of the orbitals (12 atoms, 16 k-points, spin-polarised, light settings): 14 s on 4 vCPUs (AMD EPYC).", "r²SCAN+U single point with independent-particle optics, 2 runs (12 atoms, 245 k-points, spin-polarised): 60 s (1 k-point for the optics, 51 empty bands) and 7.0 min (68 empty bands, k·p interpolation between the k-points) on 4 vCPUs (AMD EPYC).", "Together these used 88 vCPU-minutes."]}}